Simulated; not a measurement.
{"formula": "CeCu2Si2", "space_group": "I4/mmm", "property": "relaxed structure and ground state", "method": {"name": "r²SCAN+D4", "program": "dft", "in_general": "The crystal is relaxed with density functional theory in a plane-wave PAW code, using r²SCAN+D4, with spin. That is r²SCAN, a meta-GGA functional, with the D4 correction for dispersion forces. DFT starts from a learned potential's guess (PET-MAD or PET-OMat) where that lies near the starting structure, and from the starting structure too where the guess goes far. A few collinear magnetic orders are tried wherever a moment survives, and the relaxation keeps the starting symmetry unless such an order lowers it. All this is at 0 K, for perfectly ordered crystals, without zero-point energy, spin–orbit coupling or a Hubbard U. D4 adds an attraction between pairs of atoms, whose strength goes by their elements, their numbers of neighbours and their estimated charges, and a term for triples. For many elements the pairs' strength can change abruptly with the number of neighbours, which put steps of up to 40 meV per atom in the energies of their measured crystals as we scaled the cells. Such steps turned up with Be, Na, Mg, K, Ca, Cr, Mn, Fe, Co, Ni, Rb, Sr, Tc, Ru, Pd, In, Sn, Cs, Ba, Eu, Re, Os, Tl and Pb, though seldom with some of them. Smaller ones, of up to about 7 meV per atom, also turned up with some of the other elements, most often Mo and W."}, "notes": ["r²SCAN leaves the 4f electron of trivalent Ce at the Fermi level, which can make an insulator a metal. A partly filled 4f shell has several states in r²SCAN, and a calculation can end in one that is up to 0.1 eV per atom above the lowest."], "caution": "Some of these results are doubtful; see the notes after them.", "values": {"volume_Å3_per_atom": 16.2, "density_g_per_cm3": 6.63, "formation_energy_eV_per_atom": -0.616, "band_gap_eV": 0.0, "magnetic_order": "antiferromagnetic", "net_spin_moment_μB_per_formula_unit": 0.0, "largest_atomic_spin_moment_μB": 0.78}, "structure": {"cell": {"a": 4.048, "c": 9.89}, "sites": [["Ce", "2a", 0, 0, 0], ["Cu", "4d", 0, 0.5, 0.25], ["Si", "4e", 0, 0, 0.379]], "relaxed_in": "r²SCAN+D4", "starting_structure": "a measured one from the Crystallography Open Database", "before_relaxation": {"space_group": "I4/mmm", "cell": {"a": 4.092, "c": 9.91}, "sites": [["Ce", "2a", 0, 0, 0], ["Cu", "4d", 0, 0.5, 0.25], ["Si", "4e", 0, 0, 0.3794]]}}, "measured": ["Measured at 198 K: a = 4.092 Å and c = 9.910 Å (Cao et al., Crystal Growth & Design, 2011; COD 4500157). The relaxed volume is 2.3% smaller. In the measured cell, the relaxed fractional coordinates put every atom within 0.01 Å of its measured place."], "notes_on_the_results": {"notes": ["Relaxed CeCu₂Si₂: space group I4/mmm, 5 atoms in the primitive cell, 16.20 Å³ per atom, 6.63 g/cm³", "Neighbours: Ce has 8 Si at 3.10 Å and 8 Cu at 3.20 Å. Cu has 4 Si at 2.39 Å, 4 Cu at 2.86 Å and 4 Ce at 3.20 Å. Si has 4 Cu at 2.39 Å, 1 Si at 2.39 Å and 4 Ce at 3.10 Å.", "Formation energy: −0.616 eV per atom, from fcc Ce (space group Fm-3m), fcc Cu (space group Fm-3m) and Si (space group Fd-3m).", "Magnetism: antiferromagnetic, with no net moment. Spins are opposed in half of the Ce–Ce pairs at 4.05 Å and in 2/3 at 5.72 Å. The spins form alternating (101) layers, 3.7 Å apart. The moments within atomic spheres, whose radii are about 0.4 of each atom's shortest bond and so grow with it, are Ce ±0.78 μB.", "This is the lowest state found from five collinear starts. On the structure relaxed from parallel spins, rougher runs with fewer k-points give the states these energies in meV per Ce, by the share of Ce–Ce pairs that are opposed: this order (half at 4.05 Å and 2/3 at 5.72 Å), −94; none at 4.05 Å and 2/3 at 5.72 Å, −1.1; all at 4.05 Å and 1/3 at 5.72 Å, −0.6; parallel, 0. With each relaxed and with the full k-points, this state lies 10.2 meV per Ce below parallel spins. The list leaves out the state without moments, which lies at +109.", "The list's differences are far larger than the final runs', so its states probably have other fillings of the orbitals, and those differences aren't couplings of the spins.", "Band gap (r²SCAN+D4): none, so it is a metal. The density of states at the Fermi level, averaged over about 0.1 eV, is 0.43 per eV per atom."]}, "run_times": {"this_calculation": ["r²SCAN+D4 single point, 9 runs: from 12 s (5 atoms, 400 k-points, light settings) to 1.8 min (5 atoms, 1,125 k-points, spin-polarised) on 4 vCPUs, summing to 5.5 min.", "r²SCAN+D4 single point, 4 runs (10 atoms, spin-polarised): from 19 s (256 k-points, light settings) to 8.0 min (576 k-points) on 16 vCPUs (AMD EPYC), summing to 14 min.", "r²SCAN+D4 relaxation (5 atoms, 512 k-points, spin-polarised, 6 steps): 69 s on 4 vCPUs (AMD EPYC).", "r²SCAN+D4 relaxation, 3 runs (spin-polarised, 4 steps): from 42 s (5 atoms, 1,125 k-points) to 4.5 min (10 atoms, 240 k-points) on 16 vCPUs (AMD EPYC), summing to 6.5 min.", "r²SCAN+D4 single point with band energies (10 atoms, 576 k-points, bands at 420 k-points, spin-polarised): 2.5 min on 16 vCPUs (Intel Xeon).", "Together these used 6.5 vCPU-hours."]}}